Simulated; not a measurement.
{"formula": "DyPt4In", "space_group": "F-43m", "property": "orbital make-up of the electronic states", "method": {"name": "r²SCAN, with Löwdin's projections of the states", "program": "our DFT code", "known_error": "In our tests on 61 crystals, our DFT code and VASP agreed within 0.05 eV on a centre and 1 point on a share nine times in ten, but another choice of orbitals often changes a share by 10 to 60% of itself, and typically moves a centre by 0.1 eV, or by 0.3 for an early metal's d and 0.7 for a metal's p."}, "notes": ["Our DFT code projects the states on free atoms' orbitals, made orthogonal by Löwdin's method, and our own script averages over energy, so counts and shares are approximate.", "A shell's centre is the mean energy of the middle 80% of its filled states, over all its element's atoms, and its marks are the means around their 10% and 90% points. Its count includes its share of the bonds, so a formally empty shell has one too.", "Energies are from the Fermi level, and states are counted down to −12 eV, or −17 for Dy 5d, In 5s and In 5p. A shell may have gaps between its marks, so its centre is a mean and needn't be a level. Weight in a distant band can pull a mark far out, and the centre too.", "Densities of states are of both spins, and are converged to about 5%, except beside narrow peaks and in dips. Those at the Fermi level are averaged over about 0.1 eV, so beside a steep edge they take in its tail.", "The rest of the states lies in shells that aren't named, such as most elements' outer s, or in no orbital, as between the atoms. Most metals' empty p shells aren't projected on, so their neighbours' counts and shares take in part of that weight.", "The d shell of Dy is wide enough to take in part of the neighbours' states, so its weight in the filled states and at the Fermi level can be too high.", "These states are calculated without spin–orbit coupling, which would split In 5p and Pt 5d.", "The remaining notes are on the crystal's structure and ground state.", "Dy is calculated as trivalent, with its 4f electrons held in the core, so their moment and levels are left out. Its PAW file is pslibrary's, regenerated with an added f projector that was set by agreement with VASP.", "The ground state's values with spin–orbit coupling are our DFT code's without it, plus the changes that VASP finds in r²SCAN, since our DFT code can't add it with our PAW files that hold 4f electrons in the core."], "values": {"filled_shells": {"Dy 5d": {"electrons_per_atom": 2.2, "centre_eV": -3.52, "lower_mark_eV": -6.7, "upper_mark_eV": -1.0}, "Pt 5d": {"electrons_per_atom": 8.9, "centre_eV": -3.55, "lower_mark_eV": -5.9, "upper_mark_eV": -1.3}, "In 5s": {"electrons_per_atom": 1.3, "centre_eV": -5.63, "lower_mark_eV": -8.3, "upper_mark_eV": -0.9}, "In 5p": {"electrons_per_atom": 1.9, "centre_eV": -4.27, "lower_mark_eV": -6.8, "upper_mark_eV": -0.9}}, "states_at_the_fermi_level_per_eV_per_atom": 0.58, "mean_states_per_eV_per_atom_in_ranges_from_the_fermi_level": {"−1.5 to 0 eV": 0.68, "−0.3 to 0 eV": 0.48, "0 to 0.3 eV": 0.51, "0 to 1.5 eV": 0.44}, "shares_at_the_fermi_level_percent": {"Pt 5d": 52, "In 5p": 18, "Dy 5d": 9, "In 5s": 2, "the rest": 19}, "states_at_the_fermi_level_per_eV_per_atom_of_its_element": {"Dy 5d": 0.32, "Pt 5d": 0.46, "In 5s": 0.057, "In 5p": 0.62}}, "structure": {"cell": {"a": 7.579}, "sites": [["Dy", "4a", 0, 0, 0], ["Pt", "16e", 0.6246, 0.6246, 0.6246], ["In", "4c", 0.25, 0.25, 0.25]], "relaxed_in": "r²SCAN", "starting_structure": "a calculated one from the Materials Project"}, "ground_state": {"method": "r²SCAN", "program": "our DFT code", "energy_above_hull_meV_per_atom": 65, "magnetic_order_without_4f_moments": "none"}, "notes_on_the_results": {"notes": ["Within 1.5 eV of the Fermi level the density of states, per eV and atom and averaged over about 0.1 eV, is highest (1.24) at −1.45 eV. Within 1.5 eV of the Fermi level it is lowest (0.18) at +0.65 eV."]}, "run_times": {"this_property": ["Our DFT code, r²SCAN single point with density of states (6 atoms, 8×8×8 k-mesh, 15×15×15 k-mesh for the density of states): 26 s on 4 vCPUs (AMD EPYC)."]}}